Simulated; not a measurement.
{"series": "Wet etching by H₃PO₄, with 4 further water molecules: SiF₃ bound to SiH₃ through a bridge", "what_changes": "the bridge", "about": "These values are gathered from the members' own records, and the series may have further members that aren't given here. A pair of members is compared in the methods that have both. The methods disagree on it if two put it in opposite orders, each by more than any stated margin, and it's otherwise too close to tell if one is within that margin. Signs are counted likewise. A percentage is null where the mean size is within the margin. Agreement between methods doesn't show that they're right.", "quantities": [{"quantity": "the free-energy barrier at 25 °C, in kJ/mol, as the largest rise from the separate reactants, their complex or an intermediate", "methods_and_checks": ["Each cluster is a free molecule, whose name gives the bond that breaks after a dash, or as atoms 1 and 2 of its SMILES, and one step's rate isn't a film's etch rate. The functionals' values are def2-TZVPD single points by PySCF 2.15.1, in SMD water unless another continuum is named, on B3LYP-D4's structures, which a learned potential proposed, and with B3LYP-D4's vibrations. Any CCSD(T) is Psi4 1.11's DLPNO, with MP2's correction to the basis limit and ωB97M-V's solvation. The separate reactants are the cluster alone, and the etchant with its waters, each at 1 mol/L but for water, which is pure. Every method's barrier is along the path whose top is the lowest found by ωB97M-V, though it may start from a minimum beside that path, and every method's highest free energy is on that same path, which needn't be the lowest by the other methods. These calculations missed their check against measurements. ωB97M-V's barriers are 13 kJ/mol (17%) off on average for molecules in water, and order 49 of 53 clearly different pairs rightly, but its differences are about as far off as the measured ones are large. Against films' etch rates it's 27 kJ/mol (30%) off for Si, Ge and their compounds, and 44 (54%) too low for metals' oxides. It orders only 24 of 35 clear pairs of films rightly, and wrongly makes nitride faster than silica in dilute HF, and Ge slower than Si in H₂O₂."], "members": [{"member": "SiF₃–OSiH₃", "note": "Associative.", "ωB97M-V": 38.5, "PBE0-D3(BJ)": 46.9, "r²SCAN-D4": 42.1, "LC-ωPBE-D3(BJ)": 39.4, "ωB97M-V in C-PCM": 48.9}, {"member": "SiF₃–NHSiH₃", "note": "Associative. Its record lists a doubt.", "ωB97M-V": 47.7, "PBE0-D3(BJ)": 42.6, "r²SCAN-D4": 40.7, "LC-ωPBE-D3(BJ)": 50.1, "ωB97M-V in C-PCM": 52.8}, {"member": "SiF₃–N(SiH₃)₂", "note": "Associative.", "ωB97M-V": 35.3, "PBE0-D3(BJ)": 30.8, "r²SCAN-D4": 30.3, "LC-ωPBE-D3(BJ)": 30.0, "ωB97M-V in C-PCM": 42.7}], "agreement": {"margin": 4.0, "all methods": {"on_each_member's_sign": {"agree": 3, "disagree": 0}, "on_each_pair's_order": {"agree": 1, "disagree": 1, "too_close_to_tell": 1}}, "PBE0-D3(BJ) against ωB97M-V": {"on_each_member's_sign": {"agree": 3, "disagree": 0}, "on_each_pair's_order": {"agree": 1, "disagree": 1, "too_close_to_tell": 1}, "mean_difference": -0.4, "mean_absolute_difference_as_percent_of_the_mean_size": 14.8, "mean_absolute_difference_in_changes_between_members_as_percent_of_their_mean_size": 108.9}, "r²SCAN-D4 against ωB97M-V": {"on_each_member's_sign": {"agree": 3, "disagree": 0}, "on_each_pair's_order": {"agree": 1, "disagree": 0, "too_close_to_tell": 2}, "mean_difference": -2.8, "mean_absolute_difference_as_percent_of_the_mean_size": 12.8, "mean_absolute_difference_in_changes_between_members_as_percent_of_their_mean_size": 85.5}, "LC-ωPBE-D3(BJ) against ωB97M-V": {"on_each_member's_sign": {"agree": 3, "disagree": 0}, "on_each_pair's_order": {"agree": 2, "disagree": 0, "too_close_to_tell": 1}, "mean_difference": -0.667, "mean_absolute_difference_as_percent_of_the_mean_size": 7.1, "mean_absolute_difference_in_changes_between_members_as_percent_of_their_mean_size": 62.1}, "ωB97M-V in C-PCM against ωB97M-V": {"on_each_member's_sign": {"agree": 3, "disagree": 0}, "on_each_pair's_order": {"agree": 1, "disagree": 0, "too_close_to_tell": 2}, "mean_difference": 7.63, "mean_absolute_difference_as_percent_of_the_mean_size": 18.8, "mean_absolute_difference_in_changes_between_members_as_percent_of_their_mean_size": 42.7}}}, {"quantity": "the path's highest free energy above the separate reactants at 25 °C, in kJ/mol", "methods_and_checks": ["Each cluster is a free molecule, whose name gives the bond that breaks after a dash, or as atoms 1 and 2 of its SMILES, and one step's rate isn't a film's etch rate. The functionals' values are def2-TZVPD single points by PySCF 2.15.1, in SMD water unless another continuum is named, on B3LYP-D4's structures, which a learned potential proposed, and with B3LYP-D4's vibrations. Any CCSD(T) is Psi4 1.11's DLPNO, with MP2's correction to the basis limit and ωB97M-V's solvation. The separate reactants are the cluster alone, and the etchant with its waters, each at 1 mol/L but for water, which is pure. Every method's barrier is along the path whose top is the lowest found by ωB97M-V, though it may start from a minimum beside that path, and every method's highest free energy is on that same path, which needn't be the lowest by the other methods. These calculations missed their check against measurements. ωB97M-V's barriers are 13 kJ/mol (17%) off on average for molecules in water, and order 49 of 53 clearly different pairs rightly, but its differences are about as far off as the measured ones are large. Against films' etch rates it's 27 kJ/mol (30%) off for Si, Ge and their compounds, and 44 (54%) too low for metals' oxides. It orders only 24 of 35 clear pairs of films rightly, and wrongly makes nitride faster than silica in dilute HF, and Ge slower than Si in H₂O₂."], "members": [{"member": "SiF₃–OSiH₃", "ωB97M-V": 38.5, "PBE0-D3(BJ)": 46.9, "r²SCAN-D4": 37.1, "LC-ωPBE-D3(BJ)": 38.4, "ωB97M-V in C-PCM": 48.9}, {"member": "SiF₃–NHSiH₃", "ωB97M-V": 21.5, "PBE0-D3(BJ)": 23.1, "r²SCAN-D4": 17.8, "LC-ωPBE-D3(BJ)": 22.9, "ωB97M-V in C-PCM": 25.9}, {"member": "SiF₃–N(SiH₃)₂", "ωB97M-V": 35.3, "PBE0-D3(BJ)": 30.8, "r²SCAN-D4": 24.8, "LC-ωPBE-D3(BJ)": 26.6, "ωB97M-V in C-PCM": 42.7}], "agreement": {"margin": 4.0, "all methods": {"on_each_member's_sign": {"agree": 3, "disagree": 0}, "on_each_pair's_order": {"agree": 1, "disagree": 0, "too_close_to_tell": 2}}, "PBE0-D3(BJ) against ωB97M-V": {"on_each_member's_sign": {"agree": 3, "disagree": 0}, "on_each_pair's_order": {"agree": 2, "disagree": 0, "too_close_to_tell": 1}, "mean_difference": 1.83, "mean_absolute_difference_as_percent_of_the_mean_size": 15.2, "mean_absolute_difference_in_changes_between_members_as_percent_of_their_mean_size": 75.9}, "r²SCAN-D4 against ωB97M-V": {"on_each_member's_sign": {"agree": 3, "disagree": 0}, "on_each_pair's_order": {"agree": 2, "disagree": 0, "too_close_to_tell": 1}, "mean_difference": -5.2, "mean_absolute_difference_as_percent_of_the_mean_size": 16.4, "mean_absolute_difference_in_changes_between_members_as_percent_of_their_mean_size": 53.5}, "LC-ωPBE-D3(BJ) against ωB97M-V": {"on_each_member's_sign": {"agree": 3, "disagree": 0}, "on_each_pair's_order": {"agree": 1, "disagree": 0, "too_close_to_tell": 2}, "mean_difference": -2.47, "mean_absolute_difference_as_percent_of_the_mean_size": 10.7, "mean_absolute_difference_in_changes_between_members_as_percent_of_their_mean_size": 59.4}, "ωB97M-V in C-PCM against ωB97M-V": {"on_each_member's_sign": {"agree": 3, "disagree": 0}, "on_each_pair's_order": {"agree": 2, "disagree": 0, "too_close_to_tell": 1}, "mean_difference": 7.4, "mean_absolute_difference_as_percent_of_the_mean_size": 23.3, "mean_absolute_difference_in_changes_between_members_as_percent_of_their_mean_size": 35.3}}}, {"quantity": "the free energy of the whole reaction with the neutral reagent, between separate molecules with no explicit water at 25 °C, in kJ/mol", "methods_and_checks": ["Each cluster is a free molecule, whose name gives the bond that breaks after a dash, or as atoms 1 and 2 of its SMILES, and one step's rate isn't a film's etch rate. The functionals' values are def2-TZVPD single points by PySCF 2.15.1, in SMD water unless another continuum is named, on B3LYP-D4's structures, which a learned potential proposed, and with B3LYP-D4's vibrations. Any CCSD(T) is Psi4 1.11's DLPNO, with MP2's correction to the basis limit and ωB97M-V's solvation. The separate reactants are the cluster alone, and the etchant with its waters, each at 1 mol/L but for water, which is pure.", "Against eight measured equilibria, ωB97M-V's net reactions are 28 kJ/mol (109%) too favourable for the four in which HF replaces a borate's OH, and 6 (47%) off on average for the rest."], "members": [{"member": "SiF₃–OSiH₃", "ωB97M-V": 25.9, "PBE0-D3(BJ)": 25.7, "r²SCAN-D4": 24.9, "LC-ωPBE-D3(BJ)": 26.6, "CCSD(T)": 26.6, "ωB97M-V in C-PCM": 27.4}, {"member": "SiF₃–NHSiH₃", "ωB97M-V": -6.0, "PBE0-D3(BJ)": -4.5, "r²SCAN-D4": -9.4, "LC-ωPBE-D3(BJ)": -3.5, "CCSD(T)": -8.1, "ωB97M-V in C-PCM": -10.7}, {"member": "SiF₃–N(SiH₃)₂", "ωB97M-V": -13.8, "PBE0-D3(BJ)": -12.5, "r²SCAN-D4": -17.3, "LC-ωPBE-D3(BJ)": -10.6, "CCSD(T)": -16.5, "ωB97M-V in C-PCM": -17.0}], "agreement": {"margin": 4.0, "all methods": {"on_each_member's_sign": {"agree": 2, "disagree": 0, "too_close_to_tell": 1}, "on_each_pair's_order": {"agree": 3, "disagree": 0}}, "PBE0-D3(BJ) against ωB97M-V": {"on_each_member's_sign": {"agree": 3, "disagree": 0}, "on_each_pair's_order": {"agree": 3, "disagree": 0}, "mean_difference": 0.867, "mean_absolute_difference_as_percent_of_the_mean_size": 6.6, "mean_absolute_difference_in_changes_between_members_as_percent_of_their_mean_size": 4.3}, "r²SCAN-D4 against ωB97M-V": {"on_each_member's_sign": {"agree": 3, "disagree": 0}, "on_each_pair's_order": {"agree": 3, "disagree": 0}, "mean_difference": -2.63, "mean_absolute_difference_as_percent_of_the_mean_size": 17.3, "mean_absolute_difference_in_changes_between_members_as_percent_of_their_mean_size": 6.3}, "LC-ωPBE-D3(BJ) against ωB97M-V": {"on_each_member's_sign": {"agree": 2, "disagree": 0, "too_close_to_tell": 1}, "on_each_pair's_order": {"agree": 3, "disagree": 0}, "mean_difference": 2.13, "mean_absolute_difference_as_percent_of_the_mean_size": 14.0, "mean_absolute_difference_in_changes_between_members_as_percent_of_their_mean_size": 6.3}, "CCSD(T) against ωB97M-V": {"on_each_member's_sign": {"agree": 3, "disagree": 0}, "on_each_pair's_order": {"agree": 3, "disagree": 0}, "mean_difference": -1.37, "mean_absolute_difference_as_percent_of_the_mean_size": 12.0, "mean_absolute_difference_in_changes_between_members_as_percent_of_their_mean_size": 8.6}, "ωB97M-V in C-PCM against ωB97M-V": {"on_each_member's_sign": {"agree": 3, "disagree": 0}, "on_each_pair's_order": {"agree": 3, "disagree": 0}, "mean_difference": -2.13, "mean_absolute_difference_as_percent_of_the_mean_size": 20.6, "mean_absolute_difference_in_changes_between_members_as_percent_of_their_mean_size": 15.6}}}]}